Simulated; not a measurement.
{"material": "amorphous SiO₂/largely crystalline HfO₂ with an oxide layer of 50% Mg and 50% Zr", "family": "dipole layers between amorphous silica and largely crystalline hafnia", "design": {"dopant": "Zr", "codopant": "Mg", "share": 50}, "added_cations_1e14_per_cm2": {"Mg": 3.63, "Zr": 3.63}, "method": "Learned potentials made this structure. NEP89 quenched the two films, and PET-MAD relaxed them, and then, with every mass set to 25 u, melted the middle of the stack at 5000 K, held it at 3200 K for 4.5 ps, cooled it to 1400 K in 9 ps and then to 100 K, and relaxed it. r²SCAN at 500 eV (PAW, Γ point, dipole correction) then relaxed it for up to 12 steps, towards 0.12 eV/Å. Atoms tagged 0 stayed where the potentials put them, and those tagged 2 moved as one body. The undoped stacks' and crystalline oxides' values were calculated beforehand in the DFT code, with the same PAW files. A threshold shift is the vacuum step of a blank, which is the same stack with a layer of HfO₂, less this stack's.", "check_against_measurements": "This method missed its check: for six elements, differences between mean shifts were 0.32 V off, where 0.25 was allowed and predicting no change gives 0.44. That supports a large change's direction, and not its size. The other quantities are unchecked. No measured shift was compared for Zr.", "limits": "There is no silicon channel, gate metal or fixed charge, and the layer was put at the interface by hand. The potentials have no explicit long-range electrostatics. PET-MAD's energies favour large dipoles more than r²SCAN's do, so it probably exaggerates differences between layers. The slab's free faces can set its gap. The melt's height is fixed by an assumed volume for each oxide, which the added thickness mostly repeats.", "note": "This is one small glass. Its step scatters from glass to glass by 0.6 to 1.2 V, depending on the layer, so only the mean of many is a prediction. A state's shares are as the DFT code divides it among the atoms, and another division would give other shares.", "zero_of_the_shifts": "The blank only adds HfO₂ to HfO₂, which should shift nothing, yet its vacuum step lies 0.26 ± 0.05 V from that of the stack with no layer, for an unknown cause. So the zero of these shifts is unsure by about that much, and those from the blank were mostly more negative than the measured ones. This layer's mean shift is negative from the blank and positive from the stack with no layer, so the calculation doesn't show which way it moves a threshold.", "threshold_shift_of_all_cells_V": {"mean": -0.186, "standard_error": 0.068, "cells": 127, "mean_from_the_stack_with_no_layer": 0.075}, "r2SCAN": {"vacuum_step_hafnia_less_silica_eV": 0.085, "slab_gap_eV": 4.078, "highest_filled_state_shares": {"O": 0.95, "Si": 0.0, "Hf": 0.05, "Zr": 0.0, "Mg": 0.0}, "lowest_empty_state_shares": {"O": 0.54, "Si": 0.14, "Hf": 0.03, "Zr": 0.27, "Mg": 0.03}, "threshold_shift_V": -1.673, "largest_force_left_eV_per_angstrom": 1.007, "dopants": {"Mg": {"effective_coordination_number": 4.31, "oxygen_bond_angstrom": 2.007, "share_of_its_oxygens_on_Si": 0.33, "share_of_its_oxygens_on_Hf": 0.61}, "Zr": {"effective_coordination_number": 4.59, "oxygen_bond_angstrom": 2.027, "share_of_its_oxygens_on_Si": 0.5, "share_of_its_oxygens_on_Hf": 0.56}}, "Si_O_Si_bridges": 43, "oxygens_on_one_Si": 12, "O_O_bonds": 0}, "structure_from_the_learned_potentials": {"cell_angstrom": [10.5, 10.5, 29.0], "elements": "O Si O O Si O O O O O O O Si Si O O Si Si O O Si O O O O O O Si Si O Si Si O Si Si Si O Si O O O Si Si O O O O O Si Si O O Si Si O O O O O O Si O O O O Si O O O O Si O O O O Hf O O Hf O O O O O O O Hf O O O O O O Hf O O O O Hf O O O Hf Hf O O Hf Hf O O O O O O O O Hf O Hf O Hf Hf O Hf O Hf O Hf O Hf Hf O Hf O O Hf O Hf Hf O O Hf O Hf O O Zr Zr Zr Mg Mg O O Zr O O Mg O O O O Mg O O", "tags": "11101010001001110000010010011111101100010101111100010010000101001011001012222211221111222121212211221211112221111112122212222121211121212221121111111111111111111111", "positions_angstrom": [[3.331, 2.017, 9.855], [2.265, 9.198, 12.155], [8.719, 2.757, 11.655], [10.174, 3.996, 5.465], [6.475, 4.376, 14.465], [6.128, 1.006, 5.943], [2.584, 0.243, 11.607], [4.032, 7.667, 8.566], [0.287, 7.834, 7.781], [8.171, 8.088, 8.13], [6.016, 6.999, 12.642], [9.475, 1.37, 5.856], [5.433, 10.312, 6.837], [3.49, 3.724, 9.739], [9.945, 8.678, 10.104], [0.102, 1.572, 10.205], [9.619, 8.668, 8.53], [2.504, 10.096, 7.098], [2.319, 4.42, 5.843], [2.261, 8.677, 6.296], [0.765, 8.012, 6.236], [6.938, 7.118, 10.189], [1.303, 0.606, 6.726], [10.314, 9.224, 5.625], [9.846, 6.792, 15.319], [5.412, 8.695, 6.519], [7.575, 3.194, 5.767], [5.068, 3.568, 12.106], [4.237, 0.99, 10.96], [5.736, 1.494, 10.466], [7.377, 6.884, 11.748], [9.173, 1.409, 10.828], [10.09, 4.329, 10.116], [4.936, 7.294, 7.262], [9.215, 5.417, 15.888], [9.285, 4.287, 11.541], [6.409, 2.52, 8.069], [6.594, 1.3, 9.13], [6.242, 6.45, 7.709], [4.905, 4.024, 10.548], [8.523, 5.543, 8.689], [9.644, 9.038, 11.661], [10.264, 0.127, 6.51], [8.091, 1.131, 9.651], [2.361, 4.329, 10.716], [0.636, 8.802, 12.433], [4.438, 2.001, 12.358], [10.282, 4.193, 15.809], [9.132, 2.937, 6.173], [0.816, 5.0, 6.097], [6.099, 10.469, 8.32], [2.661, 8.222, 10.856], [6.217, 2.586, 6.444], [9.75, 4.507, 8.562], [10.405, 4.584, 12.662], [9.269, 3.171, 7.777], [0.504, 5.069, 7.695], [4.152, 6.164, 6.385], [0.719, 6.55, 5.533], [4.501, 9.922, 10.337], [3.755, 4.588, 6.616], [6.45, 3.977, 12.846], [2.544, 9.824, 8.691], [3.454, 4.271, 8.18], [8.518, 8.01, 12.206], [7.463, 6.754, 8.702], [7.94, 4.691, 15.08], [8.179, 5.466, 11.695], [3.888, 0.28, 6.696], [4.923, 3.544, 6.117], [3.542, 8.818, 9.628], [9.679, 10.195, 7.972], [9.02, 1.512, 14.776], [2.794, 2.373, 21.515], [0.068, 2.365, 21.71], [4.198, 7.615, 22.005], [2.826, 0.616, 23.466], [8.078, 0.617, 23.467], [1.368, 3.892, 16.985], [3.753, 9.456, 17.605], [0.062, 5.862, 21.714], [8.072, 4.116, 23.481], [1.625, 0.625, 19.101], [9.219, 4.126, 19.818], [8.942, 5.931, 17.451], [1.138, 5.788, 17.671], [9.445, 4.112, 22.006], [2.822, 4.114, 23.476], [0.388, 0.61, 23.525], [4.347, 2.302, 18.086], [2.786, 5.859, 21.518], [5.879, 2.966, 15.066], [8.036, 5.859, 21.52], [8.006, 5.702, 19.358], [8.045, 2.375, 21.52], [0.069, 9.36, 21.706], [6.3, 8.929, 18.474], [3.931, 7.545, 19.71], [1.536, 2.364, 23.098], [8.075, 7.613, 23.471], [3.828, 5.762, 17.839], [5.634, 7.619, 23.535], [0.105, 7.582, 17.58], [2.458, 5.922, 19.306], [1.438, 8.234, 16.218], [3.996, 4.337, 13.089], [4.198, 4.116, 22.005], [6.787, 2.368, 23.102], [5.315, 9.364, 21.714], [9.554, 9.349, 17.907], [9.26, 0.656, 19.917], [3.073, 3.812, 16.0], [8.843, 7.556, 19.776], [3.929, 4.198, 19.932], [2.295, 6.262, 13.638], [0.384, 7.613, 23.53], [5.267, 4.253, 18.405], [5.638, 0.616, 23.528], [9.45, 7.611, 22.002], [5.631, 4.116, 23.534], [8.106, 9.508, 19.352], [4.204, 0.618, 22.002], [2.823, 7.612, 23.473], [6.782, 5.865, 23.106], [5.319, 2.368, 21.712], [7.964, 2.485, 19.362], [5.312, 5.867, 21.719], [4.868, 7.584, 17.9], [2.793, 9.363, 21.517], [5.251, 0.39, 18.165], [3.81, 2.606, 14.701], [8.937, 1.866, 17.674], [1.535, 9.36, 23.098], [1.374, 7.752, 19.148], [8.045, 9.363, 21.518], [2.813, 2.129, 19.466], [0.381, 4.111, 23.532], [9.455, 0.612, 22.0], [6.785, 9.364, 23.1], [4.078, 0.49, 19.925], [6.408, 0.531, 16.538], [1.531, 5.86, 23.102], [6.798, 0.774, 19.374], [2.946, 9.475, 15.616], [0.967, 1.871, 16.676], [3.136, 8.781, 13.463], [4.37, 6.805, 13.916], [7.623, 1.964, 16.152], [0.463, 1.53, 14.809], [10.435, 0.713, 18.2], [0.84, 7.563, 14.384], [6.3, 6.147, 18.277], [4.343, 7.868, 15.621], [1.87, 4.521, 12.679], [1.661, 3.725, 18.95], [1.876, 2.762, 13.759], [1.713, 0.876, 9.863], [5.496, 5.553, 14.942], [6.898, 3.268, 17.614], [9.181, 0.076, 11.83], [1.236, 10.265, 14.666], [2.584, 9.392, 19.519], [6.643, 4.138, 19.873], [3.678, 0.82, 15.375]]}, "structure_after_r2SCAN": {"cell_angstrom": [10.5, 10.5, 29.0], "elements": "O Si O O Si O O O O O O O Si Si O O Si Si O O Si O O O O O O Si Si O Si Si O Si Si Si O Si O O O Si Si O O O O O Si Si O O Si Si O O O O O O Si O O O O Si O O O O Si O O O O Hf O O Hf O O O O O O O Hf O O O O O O Hf O O O O Hf O O O Hf Hf O O Hf Hf O O O O O O O O Hf O Hf O Hf Hf O Hf O Hf O Hf O Hf Hf O Hf O O Hf O Hf Hf O O Hf O Hf O O Zr Zr Zr Mg Mg O O Zr O O Mg O O O O Mg O O", "tags": "11101010001001110000010010011111101100010101111100010010000101001011001012222211221111222121212211221211112221111112122212222121211121212221121111111111111111111111", "positions_angstrom": [[3.352, 1.927, 9.771], [2.249, 9.193, 12.318], [8.744, 2.679, 11.619], [10.174, 3.996, 5.465], [6.553, 4.086, 14.268], [6.128, 1.006, 5.943], [2.662, 0.202, 11.576], [4.032, 7.667, 8.566], [0.287, 7.834, 7.781], [8.171, 8.088, 8.13], [6.034, 6.811, 12.566], [9.475, 1.37, 5.856], [5.433, 10.312, 6.837], [3.491, 3.627, 9.675], [9.931, 8.603, 10.085], [0.123, 1.533, 10.174], [9.619, 8.668, 8.53], [2.504, 10.096, 7.098], [2.319, 4.42, 5.843], [2.261, 8.677, 6.296], [0.765, 8.012, 6.236], [6.935, 7.079, 10.177], [1.303, 0.606, 6.726], [10.314, 9.224, 5.625], [9.796, 6.423, 14.925], [5.412, 8.695, 6.519], [7.575, 3.194, 5.767], [5.106, 3.477, 11.95], [4.224, 0.892, 10.906], [5.738, 1.45, 10.466], [7.398, 6.796, 11.713], [9.196, 1.334, 10.798], [10.105, 4.277, 10.09], [4.936, 7.294, 7.262], [9.348, 5.016, 15.522], [9.311, 4.204, 11.512], [6.409, 2.52, 8.069], [6.594, 1.3, 9.13], [6.242, 6.45, 7.709], [4.928, 3.937, 10.406], [8.523, 5.543, 8.689], [9.652, 8.921, 11.649], [10.264, 0.127, 6.51], [8.092, 1.093, 9.635], [2.349, 4.2, 10.636], [0.591, 8.538, 12.386], [4.44, 1.94, 12.3], [10.45, 3.825, 15.382], [9.132, 2.937, 6.173], [0.816, 5.0, 6.097], [6.099, 10.469, 8.32], [2.58, 8.264, 10.86], [6.217, 2.586, 6.444], [9.75, 4.507, 8.562], [10.444, 4.462, 12.611], [9.269, 3.171, 7.777], [0.504, 5.069, 7.695], [4.152, 6.164, 6.385], [0.719, 6.55, 5.533], [4.539, 9.854, 10.302], [3.755, 4.588, 6.616], [6.512, 3.796, 12.64], [2.544, 9.824, 8.691], [3.454, 4.271, 8.18], [8.464, 7.964, 12.18], [7.463, 6.754, 8.702], [8.057, 4.238, 14.819], [8.233, 5.403, 11.656], [3.888, 0.28, 6.696], [4.923, 3.544, 6.117], [3.505, 8.783, 9.659], [9.679, 10.195, 7.972], [9.183, 1.24, 14.325], [2.973, 1.94, 21.082], [0.248, 1.932, 21.276], [4.378, 7.181, 21.572], [3.006, 0.183, 23.033], [8.257, 0.184, 23.033], [1.503, 3.542, 16.602], [3.898, 9.043, 17.318], [0.241, 5.428, 21.281], [8.251, 3.682, 23.048], [1.805, 0.245, 18.65], [9.406, 3.68, 19.389], [9.156, 5.458, 17.112], [1.354, 5.463, 17.207], [9.624, 3.678, 21.572], [3.001, 3.68, 23.042], [0.567, 0.177, 23.092], [4.546, 1.918, 17.647], [2.965, 5.426, 21.085], [5.953, 2.637, 14.776], [8.215, 5.426, 21.086], [8.177, 5.241, 18.968], [8.224, 1.942, 21.086], [0.248, 8.926, 21.273], [6.479, 8.532, 18.034], [4.098, 7.11, 19.325], [1.715, 1.931, 22.664], [8.254, 7.179, 23.037], [4.022, 5.344, 17.46], [5.813, 7.186, 23.102], [0.131, 7.175, 17.415], [2.651, 5.504, 18.905], [1.384, 8.148, 15.855], [4.067, 4.335, 12.872], [4.377, 3.682, 21.572], [6.966, 1.934, 22.669], [5.494, 8.931, 21.28], [9.67, 8.987, 17.494], [9.428, 0.253, 19.48], [3.217, 3.498, 15.665], [9.116, 7.117, 19.269], [4.099, 3.764, 19.506], [2.282, 6.02, 13.598], [0.563, 7.18, 23.097], [5.457, 3.849, 18.012], [5.817, 0.182, 23.094], [9.629, 7.177, 21.569], [5.81, 3.682, 23.101], [8.25, 9.122, 18.932], [4.383, 0.184, 21.568], [3.002, 7.179, 23.039], [6.961, 5.432, 22.672], [5.498, 1.935, 21.279], [8.149, 2.056, 18.943], [5.491, 5.434, 21.286], [5.064, 7.157, 17.534], [2.972, 8.93, 21.084], [5.415, -0.018, 17.706], [3.946, 2.159, 14.5], [9.128, 1.466, 17.227], [1.714, 8.927, 22.664], [1.514, 7.341, 18.822], [8.224, 8.93, 21.085], [3.013, 1.73, 19.04], [0.56, 3.678, 23.098], [9.634, 0.179, 21.567], [6.964, 8.931, 22.666], [4.27, 0.111, 19.488], [6.604, 0.155, 16.097], [1.71, 5.426, 22.668], [6.969, 0.358, 18.918], [3.081, 9.08, 15.377], [1.156, 1.46, 16.212], [3.349, 8.445, 13.308], [4.395, 6.461, 13.732], [7.798, 1.61, 15.746], [0.598, 1.242, 14.369], [10.601, 0.297, 17.769], [0.78, 7.266, 14.13], [6.496, 5.737, 17.913], [4.407, 7.47, 15.465], [1.9, 4.331, 12.598], [1.833, 3.349, 18.54], [2.002, 2.504, 13.511], [1.726, 0.796, 9.882], [5.646, 5.272, 14.805], [7.116, 2.901, 17.218], [9.265, -0.01, 11.775], [1.696, 10.1, 13.85], [2.753, 8.996, 19.111], [6.812, 3.69, 19.478], [3.902, 0.42, 15.27]]}, "run_times": ["melt and quench of 2 cells with the learned potential PET-MAD, 64 runs (164 atoms): 2,145 to 4,724 s each on 4 vCPUs (AMD EPYC, Intel Xeon).", "r²SCAN relaxation, 127 runs (164 atoms): 98 to 1,416 s each on 16 vCPUs (AMD EPYC, Intel Xeon).", "HSE06 single point, 4 runs (164 atoms): 370 to 740 s each on 16 vCPUs (AMD EPYC, Intel Xeon)."]}